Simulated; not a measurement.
{"formula": "AgZnVO4", "space_group": "I-4", "property": "large polarons", "method": {"name": "r²SCAN, by Fröhlich's model and Feynman's solution of it, from the band masses, the Born charges and the vibrations at Γ", "program": "dft", "known_error": "In our tests on six simple semiconductors and halides, the electrons' coupling lay within 20% of the value that follows from measurements in five (listed by Devreese, arXiv:cond-mat/0004497) and was half of it in CuCl (whose measured phonon we took from memory), and holes, edges of d or f bands and compounds of Pb, Bi or Po weren't tested."}, "notes": ["Masses are in electron masses, at the polar phonons' energy from each band edge, and α is the Fröhlich coupling. The model leaves out short-range forces, which can trap a carrier whatever its α.", "Here k is in the reciprocal vectors of the cell that is given.", "The remaining notes are on the crystal's structure and ground state.", "r²SCAN puts Cu's and Ag's filled d levels too high, so such a compound's gap is typically 0.8 to 1.5 eV too narrow, and can close."], "structure": {"cell": {"a": 5.113, "c": 8.162}, "sites": [["Ag", "2a", 0, 0, 0], ["Zn", "2b", 0, 0, 0.5], ["V", "2c", 0, 0.5, 0.25], ["O", "8g", 0.1582, 0.2746, 0.3704]], "relaxed_in": "r²SCAN", "starting_structure": "a calculated one from the Alexandria database"}, "values": {"electron_frohlich_coupling": 3.06, "electron_polaron_binding_meV": 150, "electron_polaron_mass_m_e": 3.0, "hole_frohlich_coupling": null, "hole_polaron_binding_meV": null, "hole_polaron_mass_m_e": null, "mean_longitudinal_polar_phonon_meV": 47}, "ground_state": {"method": "r²SCAN", "program": "dft", "energy_above_hull_meV_per_atom": 19, "magnetic_order": "none"}, "notes_on_the_results": {"notes": ["ε∞ is 3.90 and ε₀ is 8.02, and 1/ε∞ − 1/ε₀, as a mean over directions, is 0.131. The longitudinal polar modes that screen most lie between 11 and 110 meV. One mean stands for them only roughly.", "Electrons, at the zone-boundary point k = (0, 0, 1): the conductivity mass is 1.5, and α uses ⟨√m⟩² = 1.6. Summed over the polar modes, α is 3.06, and with a mean phonon of 47 meV the length √(ħ/2mω) is 7.2 Å. The polaron is bound by 150 meV, and its mass is 3.0.", "Holes, at the zone-boundary point k = (0.5, 0.5, 0): their bands are flat in some direction, so they have no mass, and the model doesn't apply."]}, "run_times": {"this_property": ["r²SCAN DFPT Γ-point phonons, permittivity and Born charges with their ground state (7 atoms, 128 k-points, further k-points of its own for the field's response): 17 s on 16 vCPUs (AMD EPYC).", "r²SCAN single point with band energies, 2 runs (7 atoms, 5×5×5 k-mesh): 15 s (bands at 49 k-points) and 19 s (bands at 91 k-points) on 4 vCPUs (Intel Xeon).", "Together these used 6.8 vCPU-minutes."]}}